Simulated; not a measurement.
{"formula": "Y2AlSb", "space_group": "Amm2", "property": "relaxed structure and formation energy", "method": {"name": "r²SCAN+rVV10", "program": "dft"}, "notes": ["A learned potential took the relaxation's first steps, and DFT finished it. No distortion of lower symmetry was looked for, except any that an order of spins or orbitals brings, so the crystal may be unstable against one.", "The values with spin–orbit coupling rest on a further run, with no atom moved. All the others leave it out.", "The hull is built from a list of measured and predicted phases of these elements, in the same method. Most of those were relaxed by a learned potential and then loosely by DFT, which in a few left the potential's cell as it was.", "In our tests the cohesive energies of 22 transition metals missed by 0.4 eV per atom on average, and a compound carries its elements' errors in proportion.", "The states at the Fermi level are averaged over about 0.1 eV.", "A label such as Y1 counts that element's sites, in the structure's order.", "The formation energy is relative to hcp Y (ferromagnetic in r²SCAN+rVV10, unlike the real metal; the moments lower that metal by about 40 meV per Y atom), fcc Al and rhombohedral Sb.", "Our list of phases has no other structure of this formula, so none was compared."], "values": {"formation_energy_eV_per_atom": -0.863, "energy_above_hull_meV_per_atom": 95, "cohesive_energy_eV_per_atom": 4.67, "band_gap_eV": 0.0, "states_at_fermi_level_per_eV_per_atom": 0.52, "unenhanced_sommerfeld_coefficient_mJ_per_K2_per_mol_of_atoms": 1.23, "density_g_per_cm3": 5.31, "volume_Å3_per_atom": 25.55, "magnetic_order": "none", "formation_energy_with_spin_orbit_eV_per_atom": -0.862, "band_gap_with_spin_orbit_eV": 0.0, "states_at_fermi_level_with_spin_orbit_per_eV_per_atom": 0.52, "dimensions_of_bonding": 3, "is_polar": true, "nearest_neighbours_Å": {"Al–Sb": 2.82, "Y–Al": 2.98}, "neighbours": {"Y1": "3 Al (1 at 2.98 and 2 at 3.42 Å) and 4 Sb at 3.10 Å", "Y2": "4 Al at 3.07 Å and 3 Sb (1 at 3.14 and 2 at 3.30 Å)", "Al": "2 Sb at 2.82 Å and 7 Y (1 at 2.98, 4 at 3.07 and 2 at 3.42 Å)", "Sb": "2 Al at 2.82 Å and 7 Y (4 at 3.10, 1 at 3.14 and 2 at 3.30 Å)"}, "shortest_distances_of_other_pairs_Å": {"Y–Y": 3.76}, "lowest_mixture_of_other_formulas": [{"formula": "Y5Al2Sb2", "space_group": "Cmce", "share_of_atoms": 0.562, "formation_energy_eV_per_atom": -0.882, "structure_is_from": "Alexandria"}, {"formula": "YSb", "space_group": "Fm-3m", "share_of_atoms": 0.25, "formation_energy_eV_per_atom": -1.405, "structure_is_from": "the Materials Project"}, {"formula": "YAl2", "space_group": "Fd-3m", "share_of_atoms": 0.188, "formation_energy_eV_per_atom": -0.588, "structure_is_from": "the Materials Project"}], "energy_above_that_mixture_meV_per_atom": 95}, "structure": {"cell": {"a": 4.132, "b": 4.422, "c": 11.187}, "sites": [["Y", "2a", 0, 0, 0], ["Y", "2b", 0.5, 0, 0.2805], ["Al", "2a", 0, 0, 0.7332], ["Sb", "2b", 0.5, 0, 0.5613]], "relaxed_in": "r²SCAN+rVV10", "before_relaxation": {"source": "a calculated one from the Alexandria database", "space_group": "Amm2", "cell": {"a": 4.165, "b": 4.432, "c": 11.239}, "sites": [["Y", "2a", 0, 0, 0], ["Y", "2b", 0.5, 0, 0.2796], ["Al", "2a", 0, 0, 0.7339], ["Sb", "2b", 0.5, 0, 0.5605]]}}, "notes_on_the_results": {"notes": ["No lower state came from starting with parallel or opposed spins."], "on_the_method": {"known_error": "On compounds with a large volume per atom in our tests, it missed measured formation enthalpies by 0.06 eV per atom and volumes by 1.7% on average. Its competing phases and elements may have used any of our builds. Put on one zero, their energies agreed within 0.13 meV per atom in nine of ten, but about one magnetic run in fifty ended in another state."}}, "run_times": {"relaxation_and_ground_state": ["The learned potential PET-MAD, first guess at the structure, which DFT may not use (4 atoms): 13 s on 4 vCPUs (AMD EPYC).", "r²SCAN+rVV10 single point, 9 runs: from 7 s (4 atoms, 384 k-points, light settings) to 22 s (8 atoms, 168 k-points, spin-polarised, light settings) on 4 vCPUs, summing to 2.1 min.", "r²SCAN+rVV10 single point, 2 runs (8 atoms, 192 k-points, spin-polarised, light settings): 12 to 15 s each on 16 vCPUs (AMD EPYC).", "r²SCAN+rVV10 relaxation (4 atoms, 420 k-points, 5 steps): 16 s on 4 vCPUs (AMD EPYC).", "r²SCAN+rVV10 relaxation (4 atoms, 2,048 k-points, 6 steps): 23 s on 16 vCPUs (AMD EPYC).", "r²SCAN+rVV10 single point with band energies (4 atoms, 448 k-points, bands at 347 k-points): 5 s on 16 vCPUs (AMD EPYC).", "r²SCAN+rVV10 single point with density of states (4 atoms, 1,792 k-points): 12 s on 16 vCPUs (Intel Xeon).", "r²SCAN+rVV10+SOC single point with density of states (4 atoms, 1,792 k-points): 22 s on 16 vCPUs (AMD EPYC).", "Together these used 34 vCPU-minutes."]}}